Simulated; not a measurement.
{"film": "amorphous As₂Se₃", "gas": "CH₄", "method": "Plane-wave PAW DFT in VASP 6.6.1, at Γ, in fixed periodic cells with one neutral molecule or atom of the gas. The learned potential PET-MAD-S 1.6, with D3, proposed the sites and paths, and chose the optimiser's steps. Any structure here was then relaxed on r²SCAN+rVV10's own forces, with a cutoff of 400 eV and VASP's standard PAW datasets for most non-metals. Those settings also gave the vibrations, and leave multiple bonds such as N₂'s about 1% too long. Energies are single points at those structures, with more accurate datasets and a cutoff of 600 eV, in r²SCAN+rVV10, rev-vdW-DF2, PBE0-D3(BJ) and r²SCAN. The last lacks long-range dispersion, and any of them may prefer another site or path than the first's. Spin is assumed to be absent. Energies have no zero-point or thermal term, unless they say so.", "cells": "The film is modelled by 6 periodic cells, with no surface, which were chosen from 10 for a low energy and a wide gap. First a learned NEP potential quenched them from the melt at a median of about 0.5 K/ps under 0.3 GPa, and the learned PET-MAD-S 1.6 annealed those. r²SCAN, in an earlier build of our DFT code, then aged each by keeping whichever of over 100 local disturbances lowered it, and r²SCAN+rVV10 relaxed it to zero stress. This case tried 5 of them, with their atoms relaxed again in VASP.", "check_against_measurements": "This case has no verdict of its own. r²SCAN+rVV10's medians, with zero-point energy, were compared with measurements by marks that were set beforehand. For He, Ne, H₂, O₂, Ar and N₂ in plain, melt-quenched amorphous SiO₂ they're 0.07 eV from silica glass's heats of solution on average, and five bind too strongly. That passes the mark of 0.1 eV, but is 64% of their mean size, so it shows little more than that they're small. SiO₂ of ordinary density that was built by bond switching does the same.", "known_errors": "These are in r²SCAN+rVV10, with percentages of the values' mean size. A case's cells scatter by 0.12 eV (33%) on average, as a standard deviation, so a median of five is itself rough. In cells of 22 films, nearly all of light elements, eight k-points, relaxing at the final settings, or single points in a second code (our DFT code) each moved the value by at most 0.006 eV (under 2%) on average, as did eight copies of the cell with one molecule, in the learned potential. A harder search from another seed found a site more than 0.05 eV lower in 1 of 30 cells, by 0.38 eV (57% of that one).", "film_alone": {"atoms_in_a_cell": {"As": 42, "Se": 63}, "density_g_per_cm3": 4.41, "median_gap_at_Γ_eV": {"r²SCAN+rVV10": 1.4, "rev-vdW-DF2": 1.16, "PBE0-D3(BJ)": 2.58, "r²SCAN": 1.42}}, "definitions": "A cell's energy of solution is that of moving one molecule or atom from the vacuum to the lowest site found in that cell, and is negative where it binds. The gas has to stay whole, with no new covalent bond, though it may bind to a metal's ion, and H₂O, NH₃, HF and H₂ to any cation. The potential relaxed it from dozens of starts in each cell, and r²SCAN+rVV10 from the lowest few of those. A real film also has rare sites that cells so small lack, which could hold the first of a gas more tightly. The gas's vibrations are harmonic, with the film held. One whose force constant is negative or under 0.05 eV/Å² is listed as soft, and is raised to that wherever it's used. The film's strain energy is that of its atoms as they stand, with the gas taken away, minus the relaxed film's. Two of the film's atoms count as bonded up to 0.33 Å beyond their covalent radii's sum, but not a metal to a metal, Si or Ge, nor two cations that only share an edge. A bond is listed as broken or made only if their distance also changes by more than 0.5 Å.", "cells_with_a_value": 5, "free_gas_in_r²SCAN+rVV10": {"bonds_Å": [1.09, 1.09, 1.09, 1.09], "wavenumbers_per_cm": [1320, 1320, 1320, 1560, 1560, 3020, 3140, 3140, 3150]}, "median_energy_of_solution_eV": {"r²SCAN+rVV10": -0.12, "rev-vdW-DF2": -0.1, "PBE0-D3(BJ)": -0.23, "r²SCAN": 0.17}, "methods_with_dispersion_agree": {"on_the_sign": true, "spread_eV": 0.13, "as_a_percent_of_r²SCAN+rVV10's": 108}, "r²SCAN+rVV10's_median_with_the_gas's_zero-point_energy_eV": -0.07, "by_cell": {"cell 1": {"energy_above_the_free_gas_eV": {"r²SCAN+rVV10": -0.12, "rev-vdW-DF2": -0.1, "PBE0-D3(BJ)": -0.23, "r²SCAN": 0.17}, "r²SCAN+rVV10": {"zero-point_energy_above_the_free_gas's_eV": 0.05, "gas's_wavenumbers_per_cm": [120, 130, 160, 170, 250, 270, 1290, 1300, 1310, 1520, 1530, 2970, 3100, 3110, 3120], "gas's_bonds_Å": [1.092, 1.093, 1.093, 1.094], "nearest_contacts_Å": "H···Se 2.78, H···As 2.95, H···As 2.96, H···As 3.02, H···As 3.06, H···Se 3.08", "gas's_Bader_charge": -0.06, "from_its_centre_to_the_untouched_film's_nearest_atom_Å": 2.97, "film's_largest_move_Å": "Se 0.68", "film's_strain_energy_eV": 0.1, "film's_bonds_changed": "none", "gas's_atoms_from_its_centre_Å": "C 0.00 0.00 0.00; H -0.60 0.49 -0.77; H -0.28 0.41 0.98; H 1.07 0.17 -0.17; H -0.21 -1.07 -0.03", "film's_atoms_within_4_Å_of_that_centre": "As 1.13 -1.33 -2.84; As 1.83 -2.20 1.80; As -0.18 3.37 -0.30; Se -3.30 1.16 0.98; As -0.58 -2.77 2.45; Se 1.68 0.96 -3.23; Se -0.70 -3.64 -0.99; Se 2.11 1.79 2.79"}}, "cell 2": {"energy_above_the_free_gas_eV": {"r²SCAN+rVV10": -0.06, "rev-vdW-DF2": -0.02, "PBE0-D3(BJ)": -0.2, "r²SCAN": 0.23}, "r²SCAN+rVV10": {"zero-point_energy_above_the_free_gas's_eV": 0.05, "gas's_wavenumbers_per_cm": [110, 130, 150, 180, 270, 270, 1290, 1300, 1300, 1510, 1520, 2980, 3100, 3120, 3130], "gas's_bonds_Å": [1.09, 1.092, 1.094, 1.095], "nearest_contacts_Å": "H···Se 2.80, H···As 2.82, H···Se 2.95, H···Se 3.08, H···Se 3.08, H···As 3.16", "gas's_Bader_charge": -0.04, "from_its_centre_to_the_untouched_film's_nearest_atom_Å": 2.57, "film's_largest_move_Å": "Se 1.02", "film's_strain_energy_eV": 0.2, "film's_bonds_changed": "none", "gas's_atoms_from_its_centre_Å": "C 0.00 0.00 0.00; H -0.13 -0.39 1.01; H -0.85 -0.31 -0.61; H 0.92 -0.42 -0.42; H 0.07 1.09 0.03", "film's_atoms_within_4_Å_of_that_centre": "Se -0.01 1.24 -2.98; Se 1.87 0.20 2.88; As -1.78 0.91 2.88; Se -0.43 -3.45 0.75; Se -3.00 -0.96 1.96; As 1.77 -2.85 1.61; Se -0.19 -2.53 -2.94; As 2.35 0.85 -2.99; Se -2.65 2.56 1.37"}}, "cell 3": {"energy_above_the_free_gas_eV": {"r²SCAN+rVV10": -0.01, "rev-vdW-DF2": 0.01, "PBE0-D3(BJ)": -0.14, "r²SCAN": 0.28}, "r²SCAN+rVV10": {"zero-point_energy_above_the_free_gas's_eV": 0.06, "gas's_wavenumbers_per_cm": [120, 140, 160, 230, 270, 280, 1290, 1290, 1310, 1510, 1520, 2990, 3100, 3120, 3130], "gas's_bonds_Å": [1.091, 1.091, 1.093, 1.094], "nearest_contacts_Å": "H···Se 2.70, H···As 2.82, H···Se 2.91, H···As 2.95, H···Se 2.97, H···Se 3.01", "gas's_Bader_charge": -0.04, "from_its_centre_to_the_untouched_film's_nearest_atom_Å": 2.63, "film's_largest_move_Å": "Se 0.85", "film's_strain_energy_eV": 0.16, "film's_bonds_changed": "none", "gas's_atoms_from_its_centre_Å": "C 0.00 0.00 0.00; H 1.09 -0.07 0.02; H -0.39 -0.74 -0.70; H -0.30 1.00 -0.33; H -0.39 -0.19 1.00", "film's_atoms_within_4_Å_of_that_centre": "Se 1.17 -3.05 0.33; As -2.95 -1.66 0.44; As 0.11 1.85 2.87; Se 1.38 -0.53 -3.12; Se -1.12 3.12 1.12; As 2.14 2.85 -0.22; Se -2.38 2.07 -2.06; Se -3.69 0.57 1.06; As 2.86 -2.04 1.82; As 0.27 1.51 -3.67"}}, "cell 4": {"energy_above_the_free_gas_eV": {"r²SCAN+rVV10": -0.26, "rev-vdW-DF2": -0.22, "PBE0-D3(BJ)": -0.33, "r²SCAN": 0.02}, "r²SCAN+rVV10": {"zero-point_energy_above_the_free_gas's_eV": 0.03, "gas's_wavenumbers_per_cm": [70, 90, 110, 140, 140, 220, 1300, 1300, 1300, 1520, 1520, 2980, 3110, 3110, 3110], "gas's_bonds_Å": [1.093, 1.093, 1.093, 1.094], "nearest_contacts_Å": "H···Se 3.02, H···Se 3.12, H···As 3.23, H···Se 3.23, H···Se 3.28, H···As 3.30", "gas's_Bader_charge": -0.04, "from_its_centre_to_the_untouched_film's_nearest_atom_Å": 2.72, "film's_largest_move_Å": "Se 2.82", "film's_strain_energy_eV": 0.08, "part_of_that_which_stays_once_the_film_is_relaxed_without_the_gas_eV": 0.07, "film's_bonds_changed": "none", "gas's_atoms_from_its_centre_Å": "C 0.00 0.00 0.00; H 1.04 0.15 -0.28; H -0.51 -0.57 -0.78; H -0.48 0.98 0.11; H -0.05 -0.53 0.95", "film's_atoms_within_4_Å_of_that_centre": "Se 1.89 -2.97 -0.21; Se -3.53 -0.42 -0.03; Se 2.22 2.40 1.80; As -0.40 -3.77 0.03; As 0.36 3.46 -1.78; As 1.39 -1.30 -3.44"}}, "cell 5": {"energy_above_the_free_gas_eV": {"r²SCAN+rVV10": -0.19, "rev-vdW-DF2": -0.17, "PBE0-D3(BJ)": -0.25, "r²SCAN": 0.07}, "r²SCAN+rVV10": {"zero-point_energy_above_the_free_gas's_eV": 0.05, "gas's_wavenumbers_per_cm": ["soft", 110, 130, 160, 220, 300, 1300, 1300, 1310, 1520, 1530, 2980, 3100, 3110, 3110], "gas's_bonds_Å": [1.093, 1.093, 1.093, 1.094], "nearest_contacts_Å": "H···As 2.98, H···Se 3.00, H···As 3.00, H···As 3.03, H···Se 3.03, H···As 3.07", "gas's_Bader_charge": -0.03, "from_its_centre_to_the_untouched_film's_nearest_atom_Å": 3.05, "film's_largest_move_Å": "Se 0.99", "film's_strain_energy_eV": 0.12, "film's_bonds_changed": "none", "gas's_atoms_from_its_centre_Å": "C 0.00 0.00 0.00; H -0.23 -0.65 -0.85; H 0.80 -0.45 0.60; H -0.90 0.10 0.62; H 0.33 0.98 -0.37", "film's_atoms_within_4_Å_of_that_centre": "As -1.79 1.28 -2.66; Se -1.27 -3.06 1.03; Se 1.56 0.52 -3.06; As 1.78 2.34 1.91; As -1.82 2.91 1.09; As 0.28 -3.58 -0.82; Se 0.36 3.84 0.62; Se 3.20 2.35 -0.01"}}}, "run_times": ["r²SCAN+rVV10 relaxation and vibrations of the free gas, in VASP (5 atoms): 632 s on 16 vCPUs (Intel Xeon).", "single points in r²SCAN+rVV10, then rev-vdW-DF2, then r²SCAN, then PBE0-D3(BJ), in VASP, 16 runs (5 to 110 atoms): 166 to 9,664 s each on 16 vCPUs (AMD EPYC, Intel Xeon).", "r²SCAN+rVV10 relaxation of the film alone, in VASP, 15 runs (105 atoms): 411 to 2,252 s each on 16 vCPUs (AMD EPYC, Intel Xeon).", "the search for sites and paths with the learned potential PET-MAD-S 1.6, 5 runs (110 atoms): 5,167 to 11,117 s each on 16 vCPUs (AMD EPYC, Intel Xeon).", "r²SCAN+rVV10 relaxation of the gas at a site, in VASP, 20 runs (110 atoms): 304 to 1,230 s each on 16 vCPUs (AMD EPYC, Intel Xeon).", "r²SCAN+rVV10 search for the saddle at a top, in VASP, 75 runs (110 atoms): 695 to 9,774 s each on 16 vCPUs (AMD EPYC, Intel Xeon).", "r²SCAN+rVV10 relaxations from both sides of the highest top, in VASP, 6 runs (110 atoms): 1,401 to 4,568 s each on 16 vCPUs (AMD EPYC, Intel Xeon).", "single points in r²SCAN+rVV10, in VASP, 10 runs (105 atoms): 487 to 1,979 s each on 16 vCPUs (AMD EPYC, Intel Xeon).", "r²SCAN+rVV10 vibrations of the gas in the held film, in VASP, 10 runs (110 atoms): 2,217 to 5,351 s each on 16 vCPUs (AMD EPYC, Intel Xeon)."]}